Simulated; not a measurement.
{"formula": "MgZr4N5", "space_group": "I4/m", "property": "phonon spectrum", "method": {"name": "harmonic phonons by finite displacements in r²SCAN", "program": "The DFT code for the forces and phonopy 4.13 for the interpolation, with our own scripts for the force constants and sums", "known_error": "In our tests on crystals that r²SCAN makes metals without moments, the entropy at 298 K was typically 2% from the measured one and at worst 13% too low (13 crystals), the highest optical frequency at Γ, without any longitudinal shift, typically 4% and at worst 14% (14), and the zone's boundary wasn't tested."}, "notes": ["The force constants are from frozen waves at 8 distinct wavevectors, on a superlattice that is at least 14 Å across.", "The electrons are smeared by 0.15 eV, which weakens any anomaly that comes from the Fermi surface.", "The sums over the modes are given whether or not the crystal survives to each temperature, and leave out anharmonicity, thermal expansion and the electrons' part.", "The k-points can move a metal's low modes far: in our tests a denser mesh raised one by half in one metal, and made a large imaginary one real in another.", "An instability that the Fermi surface causes between the calculated wavevectors could be missed, as could a weak one to a uniform strain.", "The Debye temperature is that of a Debye spectrum with the same mean frequency, and can lie far from the usual one, which rests on the sound waves.", "The dispersion's lines are in the reciprocal axes of the conventional cell, and run from Γ up to the wave that doubles the primitive cell. A point with * is interpolated, which is least sure for the lowest branches, and can make a real mode imaginary.", "Wavevectors q are in the reciprocal axes of the conventional cell. After ≡ comes the shortest equivalent one."], "values": {"has_imaginary_modes": false, "highest_frequency_cm-1": 562, "optical_frequencies_at_gamma_cm-1": [180, 189, 189, 200, 218, 225, 225, 255, 261, 295, 311, 311, 429, 433, 454, 454, 484, 486, 486, 497, 509, 509, 512, 537, 537, 538, 545], "frequencies_at_zone_boundary_cm-1": {"q = (1/2, 1/2, 0)": [126, 138, 145, 157, 183, 184, 186, 205, 218, 233, 234, 243, 294, 299, 310, 411, 418, 427, 455, 487, 490, 491, 498, 505, 508, 512, 520, 528, 534, 536], "q = (0, 0, 1) ≡ (1, 0, 0)": [140, 165, 179, 179, 180, 180, 186, 191, 217, 217, 226, 226, 297, 306, 306, 404, 410, 444, 444, 464, 478, 497, 497, 501, 501, 506, 524, 525, 538, 538], "q = (1/2, 0, 1/2)": [144, 144, 162, 163, 170, 171, 183, 193, 205, 227, 246, 248, 309, 321, 335, 386, 420, 443, 452, 472, 474, 486, 492, 510, 515, 524, 530, 536, 538, 562]}, "dispersion_cm-1": {"(ζ, 0, 0)": {"ζ = 0": [0, 0, 0, 180, 189, 189, 200, 218, 225, 225, 255, 261, 295, 311, 311, 429, 433, 454, 454, 484, 486, 486, 497, 509, 509, 513, 537, 537, 537, 545], "ζ = 1/2*": [102, 105, 152, 166, 186, 187, 192, 205, 221, 230, 233, 243, 295, 306, 312, 415, 422, 433, 450, 463, 485, 489, 500, 502, 508, 511, 525, 531, 538, 550], "ζ = 1": [140, 165, 179, 179, 180, 180, 186, 191, 217, 217, 226, 226, 297, 306, 306, 404, 410, 444, 444, 464, 478, 497, 497, 501, 501, 506, 524, 525, 538, 538]}, "(ζ, ζ, 0)": {"ζ = 0": [0, 0, 0, 180, 189, 189, 200, 218, 225, 225, 255, 261, 295, 311, 311, 429, 433, 454, 454, 484, 486, 486, 497, 509, 509, 513, 537, 537, 537, 545], "ζ = 1/4*": [75, 79, 122, 161, 181, 192, 205, 211, 220, 233, 246, 248, 294, 308, 311, 419, 424, 441, 456, 481, 485, 492, 501, 508, 509, 511, 519, 527, 540, 550], "ζ = 1/2": [126, 138, 145, 157, 183, 184, 186, 205, 218, 233, 234, 243, 294, 299, 310, 411, 418, 427, 455, 487, 490, 491, 498, 505, 508, 512, 520, 528, 534, 536]}, "(0, 0, ζ)": {"ζ = 0": [0, 0, 0, 180, 189, 189, 200, 218, 225, 225, 255, 261, 295, 311, 311, 429, 433, 454, 454, 484, 486, 486, 497, 509, 509, 513, 537, 537, 537, 545], "ζ = 1/2*": [149, 149, 150, 152, 169, 169, 179, 194, 217, 218, 218, 266, 325, 325, 325, 379, 418, 452, 452, 480, 480, 486, 510, 510, 514, 518, 525, 528, 552, 552], "ζ = 1": [140, 165, 179, 179, 180, 180, 186, 191, 217, 217, 226, 226, 297, 306, 306, 404, 410, 444, 444, 464, 478, 497, 497, 501, 501, 506, 524, 525, 538, 538]}}, "density_of_states": {"bin_width_cm-1": 40, "percent_of_modes": [0, 0, 1, 7, 15, 11, 5, 7, 3, 2, 6, 8, 18, 16, 0]}, "mean_frequency_cm-1": 353, "mean_frequency_by_element_cm-1": {"Mg": 296, "Zr": 203, "N": 484}, "debye_temperature_of_the_mean_frequency_K": 677, "widest_gap_cm-1": 44, "branch_groups": [{"branches": 12, "range_cm-1": [0, 275], "kinetic_energy_percent": {"Zr": 93}}, {"branches": 3, "range_cm-1": [294, 335], "kinetic_energy_percent": {"Mg": 81, "Zr": 18}}, {"branches": 15, "range_cm-1": [379, 562], "kinetic_energy_percent": {"N": 98}}], "zero_point_energy_meV_per_atom": 65.6, "vibrational_free_energy_meV_per_atom": {"50 K": 66, "100 K": 65, "200 K": 58, "298 K": 43, "600 K": -37, "1000 K": -200}, "vibrational_entropy_J_per_K_mol_atoms": {"50 K": 0.5, "100 K": 3.2, "200 K": 10.6, "298 K": 17.5, "600 K": 32.7, "1000 K": 44.9}, "isochoric_heat_capacity_J_per_K_mol_atoms": {"50 K": 1.6, "100 K": 6.8, "200 K": 15.0, "298 K": 19.3, "600 K": 23.3, "1000 K": 24.3}, "isochoric_specific_heat_at_298_K_J_per_g_K": 0.421, "mean_on_site_force_constant_N_per_m": {"Mg": 130, "Zr": 244, "N": 197}, "rms_displacement_along_one_axis_at_298_K_Å": {"Mg": 0.068, "Zr": 0.052, "N": 0.061}, "rms_displacement_along_one_axis_at_0_K_Å": {"Mg": 0.05, "Zr": 0.032, "N": 0.051}, "rms_displacement_by_axis_at_298_K_Å": {"Mg": {"c": 0.069, "perpendicular to c": 0.067}, "Zr": {"c": 0.052, "perpendicular to c": 0.052}, "N": {"c": 0.061, "perpendicular to c": 0.061}}}, "structure": {"cell": {"a": 7.199, "c": 4.536}, "sites": [["Mg", "2a", 0, 0, 0], ["Zr", "8h", 0.2017, 0.3957, 0], ["N", "2b", 0, 0, 0.5], ["N", "8h", 0.0961, 0.7026, 0]], "relaxed_in": "r²SCAN", "starting_structure": "a calculated one from the Open Quantum Materials Database"}, "ground_state": {"method": "r²SCAN", "program": "dft", "energy_above_hull_meV_per_atom": 13, "magnetic_order": "none"}, "notes_on_the_results": {"notes": ["The zone's boundary is listed only where a wave doubles the cell. The softest mode there has 93% of its kinetic energy on Zr, and moves the atoms mostly perpendicular to c. Zr moves furthest."]}, "run_times": {"this_property": ["r²SCAN single point (10 atoms, 768 k-points): 26 s on 4 vCPUs (Intel Xeon).", "r²SCAN single point, 80 runs: from 21 s (10 atoms, 768 k-points) to 5.6 min (60 atoms, 128 k-points) on 16 vCPUs, summing to 2.7 h.", "phonopy, phonon spectrum and thermal properties from given force constants (10 atoms): 2 s on 4 vCPUs (AMD EPYC).", "phonopy, phonon density of states from given force constants (10 atoms): 2 s on 4 vCPUs (AMD EPYC).", "phonopy, phonon dispersion from given force constants (10 atoms): 2 s on 4 vCPUs (AMD EPYC).", "Together these used 44 vCPU-hours."]}}